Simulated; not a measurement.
{"formula": "Ti3C2N", "space_group": "Immm", "property": "vacancy", "of": {"defect": "C vacancy", "charge": 0}, "method": {"name": "r²SCAN supercell, relaxed in a fixed cell", "program": "dft", "known_error": "In 25 pure metals the vacancy's energy was 0.3 eV from the measured one on average and up to 1.1 eV off; no alloy or metallic compound was checked, and of magnetic compounds only two oxides, whose O vacancies were 0.3 and 0.9 eV too high."}, "notes": ["It is in a supercell of 96 atoms that repeats every 10.5 Å.", "In the compound the chemical potential of C is at most its element's, and wherever it is lower, the vacancy costs less by as much."], "values": {"formation_energy_with_its_atom_put_in_its_element_eV": 0.84, "the_same_with_no_atom_moved_eV": 1.63, "element_as": "graphite (space group P6_3/mmc)", "change_of_net_moment_muB": 0.0}, "structure": {"cell": {"a": 3.035, "b": 4.291, "c": 9.117}, "sites": [["Ti", "2a", 0, 0, 0], ["Ti", "4i", 0, 0, 0.3326], ["C", "4j", 0.5, 0, 0.1672], ["N", "2d", 0.5, 0, 0.5]], "relaxed_in": "r²SCAN", "starting_structure": "a calculated one from the Alexandria database"}, "ground_state": {"method": "r²SCAN", "program": "dft", "energy_above_hull_meV_per_atom": 0, "magnetic_order": "none"}, "notes_on_the_results": {"notes": ["Relaxing moves the nearest atoms: 6 Ti by 0.12 Å outwards on average.", "A learned potential (PET-OMat) gave DFT its first guess, and found no other low minimum by pushing the atoms around this vacancy."]}, "run_times": {"this_property": ["The learned potential PET-OMat, relaxations of a supercell with a vacancy (95 atoms, 1 defect position): 30 s on 16 vCPUs (AMD EPYC).", "r²SCAN relaxation in a fixed cell, 2 runs (3×3×3 k-mesh): 63 s (96 atoms, 5 steps) and 76 s (95 atoms, 4 steps) on 16 vCPUs (Intel Xeon).", "r²SCAN single point, 5 runs: from 45 s (6 atoms, 3,072 k-points) to 5.1 min (95 atoms, 192 k-points) on 16 vCPUs (Intel Xeon), summing to 11 min.", "r²SCAN single point (6 atoms, 432 k-points): 7 s on 4 vCPUs (Intel Xeon).", "Together these used 3.6 vCPU-hours.", "Its runs, timed or not, include those on the perfect crystal, but not any shared ones behind its element's energy."]}}